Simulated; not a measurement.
{"property": "migration barrier of a dopant or an impurity", "host": "Y3Al5O12", "host_structure": "garnet", "guest": "He", "defect": "interstitial He", "charge": 0, "unpaired_electrons": 0, "choice_of_charge": "Only this charge was tried. It needn't be the stable one at a given Fermi level.", "definition": "The highest point of the lowest path that was found on which the guest can travel without end in at least one direction, counted from the defect's lowest form (a form is a relaxed local minimum), at a fixed charge and spin. As for diffusion in equilibrium, the path needn't pass through that form, though a guest that starts there has to get out of it first. The guest may take a host atom's site while that atom stays beside it (within 3.3 Å for the lowest form, unless the path has a lower one, and about 4.7 Å on the way, or 0.3 Å more in the larger cell). It leaves out the energy to form the defect, and any trapping at others.", "method": "Plane-wave PAW DFT in our DFT code, on the host's r²SCAN lattice, with the supercell fixed and all atoms free. Forms were relaxed from many starts and joined by climbing-image elastic bands, in r²SCAN at 420 eV, in 80 sites with one mean-value k-point. The search then went on from its low forms and hops in 320 sites with the Γ point. In all it took 65 relaxations and 25 bands in r²SCAN. r²SCAN's barrier is from single points on the deciding structures, at 520 eV with one mean-value k-point. HSE06's adds to each of those the change from r²SCAN to HSE06 in the 80-site cell, where both relaxed the forms and the bands. HSE06 had no search of its own. The barrier has no spin polarisation. Single points at 420 eV, with the searches' k-points, then tested the lowest form and the highest saddle against r²SCAN's triplet and, if that lay under 2.5 eV above, against a start with opposite spins. Warnings about magnetism can come from those. There is no zero-point, thermal, spin–orbit or added dispersion term.", "known_errors": "Against measured barriers of interstitials, r²SCAN missed 13 in covalent semiconductors, mostly silicon, by 0.11 eV on average (at worst 0.75 too low); 5 of H, Li and He in TiO₂, SnO₂ and In₂O₃ by 0.42 eV on average (at worst 1.15 too low); and 10 loosely measured ones, most in nitrides, by 0.43 eV on average (at worst 1.15 too low). HSE06 did about as well. None was of a halogen or in HfO₂, ZrO₂ or Al₂O₃, and a measured barrier can include trapping or be along a harder direction. The search can miss a lower form or path. A second one, with other random starts and twice the effort, moved 3 of 97 barriers by over 0.1 eV. VASP, on the same structures, came within 0.02 eV of 18 r²SCAN barriers of closed-shell defects in hosts with a gap, on average, and 0.11 at worst.", "migration_barrier_eV": {"r2SCAN": 1.14, "HSE06": 1.02}, "r2SCAN_barrier_is_for_travel": "along [1 -1 1]", "directions": {"about": "These are r²SCAN's as relaxed, and those by extent count from form A. Directions and planes are in the conventional cell, and stand for their equivalents, which together may span more dimensions than one path does. All but the lowest had a lighter search, and so are upper bounds.", "r2SCAN_barriers_by_extent_of_travel_eV": {"along [1 -1 1]": 1.14, "in all three dimensions": 1.39}}, "path": {"about": "Structures and energies here are r²SCAN's as relaxed, before the final single points, and energies count from form A. A letter stands for all of a form's copies by symmetry, and a hop may be taken either way. Up to five of the lowest forms are listed, with those on the path. Other atoms than those named may lie well off their sites.", "forms": {"A": {"r2SCAN_energy_eV": 0.0, "is": "He between the sites. Nearest to the guest are 6 O at 2.13 Å, 3 Y at 2.16 Å and 2 Al at 2.62 Å."}, "B": {"r2SCAN_energy_eV": 0.13, "is": "He between the sites. Nearest to the guest are 2 Al at 1.92 Å and 6 O at 2.09 to 2.22 Å."}}, "hops": [{"hop": 1, "between": ["B", "B"], "largest_moves": "He by 4.4 Å", "r2SCAN_energies_along_it_eV": [0.13, 0.38, 0.69, 0.99, 1.14, 1.05, 0.84, 0.55, 0.29, 0.13], "is_the_highest": true}], "a_sequence_of_hops_that_repeats": [1], "at_the_highest_saddle": "Nearest to the guest are 2 O at 1.92 Å and 1 Y at 1.99 Å.", "r2SCAN_top_of_the_lowest_path_found_that_passes_through_A_as_relaxed_eV": 1.92}, "r2SCAN_as_relaxed_by_sites_in_the_supercell_eV": {"80": 1.17, "320": 1.14, "80, for the larger cell's form and saddle": 1.17}, "structures": {"about": "The cells are the host's r²SCAN ones. The atoms are those within 4.5 Å of the guest, in Å from it, as r²SCAN relaxed them. The saddle needn't lie beside the lowest form.", "space_group": "Ia-3d (230)", "conventional_cell_ang": [[12.009, 0.0, 0.0], [0.0, 12.009, 0.0], [0.0, 0.0, 12.009]], "supercell_ang": [[12.009, 12.009, 0.0], [12.009, -12.009, 0.0], [-12.009, 0.0, -12.009]], "lowest_form": ["He 0.00 0.00 0.00", "O -0.93 -1.90 0.28", "O 1.90 0.93 -0.28", "O -1.90 0.28 -0.93", "O 0.28 -0.93 -1.90", "O -0.28 1.90 0.93", "O 0.93 -0.28 1.90", "Y 1.53 -1.53 0.00", "Y -1.53 0.00 1.53", "Y 0.00 1.53 -1.53", "Al -1.51 -1.51 -1.51", "Al 1.51 1.51 1.51", "Al -1.51 -3.01 1.51", "Al 1.51 -1.51 -3.01", "Al 1.51 -1.51 3.01", "Al -3.01 1.51 -1.51", "Al -1.51 3.01 1.51", "Al 3.01 1.51 -1.51", "O -2.11 -1.87 2.72", "O 2.72 -2.11 -1.87", "O 2.11 -2.72 1.87", "O 1.87 2.11 -2.72", "O -1.87 2.72 -2.11", "O -2.72 1.87 2.11", "O -3.90 -0.29 1.14", "O 1.14 -3.90 -0.29", "O -1.14 0.29 3.90", "O 3.90 -1.14 0.29", "O -0.29 1.14 -3.90", "O 0.29 3.90 -1.14", "O -1.14 -3.30 -2.12", "O -2.12 -1.14 -3.30", "O 1.14 2.12 3.30", "O -3.30 -2.12 -1.14", "O 3.30 1.14 2.12", "O 2.12 3.30 1.14"], "highest_saddle": ["He 0.00 0.00 0.00", "O 0.82 0.33 -1.70", "O -1.70 -0.34 0.82", "Y 1.41 0.00 1.41", "O -0.07 1.76 1.71", "O 1.71 -1.76 -0.07", "Al -0.39 1.54 -2.00", "Al -2.00 -1.54 -0.39", "O -1.49 2.04 -0.70", "O -0.70 -2.04 -1.49", "Al -1.94 1.47 1.12", "Al 1.12 -1.47 -1.94", "O 2.34 1.86 0.50", "O 0.50 -1.86 2.34", "Al 1.09 2.97 1.09", "Al 1.09 -2.97 1.09", "Y 2.62 1.52 -1.93", "Y -1.93 -1.52 2.62", "O -1.57 0.91 -3.15", "O -3.15 -0.91 -1.57", "O -2.28 0.93 2.94", "O 2.94 -0.93 -2.28", "O 0.73 2.79 -2.55", "O -2.55 -2.79 0.73", "O 1.51 0.28 3.61", "O 3.61 -0.28 1.51", "O -3.76 1.20 0.48", "O 0.48 -1.20 -3.76", "O 0.49 4.11 -0.11", "O -0.11 -4.11 0.49", "Y -3.41 1.49 -1.89", "Y -1.89 -1.49 -3.40", "O -2.48 3.27 1.46", "O 1.46 -3.28 -2.48", "Y -0.42 1.50 4.13", "Y 4.13 -1.50 -0.42"]}, "warnings_in_any_run_including_those_set_aside": {"cutoff_below_recommended": "The cutoff of 420 eV is below the recommended 700 eV.", "changed_orbitals": "An atom's p, d or f electrons moved to other orbitals or atoms between two SCF runs.", "lost_moment": "An atom or the cell lost its initial magnetic moment."}, "run_times": ["a first look at one charge, with several r²SCAN relaxations side by side, in our DFT code (81 atoms): 87 s on 16 vCPUs (AMD EPYC).", "a stretch of the search, which is many r²SCAN relaxations and elastic bands, in our DFT code, 2 runs (81 to 321 atoms): 1,873 to 1,955 s each on 16 vCPUs (AMD EPYC).", "r²SCAN single point, in our DFT code, 2 runs (81 atoms): 16 to 17 s each on 16 vCPUs (AMD EPYC).", "r²SCAN single point, at the higher cutoff and on the finer mesh, in our DFT code, 3 runs (321 atoms): 94 to 100 s each on 16 vCPUs (AMD EPYC).", "relaxations in r²SCAN and then in HSE06, in our DFT code, 2 runs (81 atoms): 81 to 87 s each on 16 vCPUs (AMD EPYC).", "elastic bands in r²SCAN and then in HSE06, with their ends' relaxations, in our DFT code (81 atoms): 424 s on 16 vCPUs (AMD EPYC).", "HSE06 single point, in our DFT code (81 atoms): 85 s on 16 vCPUs (AMD EPYC).", "r²SCAN single points that test a closed shell against spin-polarised states, in our DFT code, 3 runs (81 to 321 atoms): 37 to 244 s each on 16 vCPUs (AMD EPYC)."]}